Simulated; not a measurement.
{"formula": "Li7N2Br", "space_group": "Cmmm", "property": "effective masses", "method": {"name": "r²SCAN without spin–orbit coupling or phonons, as the bare bands' conductivity masses, averaged over each edge's carriers at 300 K", "program": "The DFT code and BoltzTraP2 26.3.1", "known_error": "In our tests against HSE06 with spin–orbit coupling, r²SCAN's mean masses were 8% off for the electrons of 12 semiconductors and 13% off for the holes of nine, which were mostly too light."}, "notes": ["A carrier's mass is the harmonic mean over directions.", "The distance to the next band is the least at one k-point, among the states within 0.1 eV of the edge.", "Coordinates of k are in the reciprocal axes of the conventional cell.", "The remaining notes are on the crystal's structure and ground state.", "The gap in r²SCAN is typically 20 to 30% too narrow, by our tests."], "caution": "Some of these results are doubtful; see the notes after them.", "values": {"electron_mass_mₑ": 0.38, "electron_masses_by_direction_mₑ": {"along b": 0.35, "along c": 0.35, "along a": 0.45}, "electron_density_of_states_mass_mₑ": 0.37, "effective_density_of_conduction_states_at_300_K_per_cm3": 5.7e+18, "conduction_bottom_at": "Γ", "distance_to_the_next_conduction_band_eV": 1.9, "hole_mass_mₑ": 1.8, "hole_masses_by_direction_mₑ": {"along a": 1.3, "along b": 1.6, "along c": 4.3}, "hole_density_of_states_mass_mₑ": 2.7, "effective_density_of_valence_states_at_300_K_per_cm3": 1.1e+20, "valence_top_at": "zone-boundary point k = (0, 1, 0.5)", "distance_to_the_next_valence_band_eV": 0.15}, "structure": {"cell": {"a": 6.413, "b": 10.597, "c": 3.849}, "sites": [["Li", "2a", 0, 0, 0], ["Li", "4j", 0, 0.1876, 0.5], ["Li", "8p", 0.1911, 0.3423, 0], ["N", "4i", 0, 0.1863, 0], ["Br", "2c", 0.5, 0, 0.5]], "relaxed_in": "r²SCAN", "starting_structure": "a calculated one from the Alexandria database"}, "ground_state": {"method": "r²SCAN", "program": "dft", "energy_above_hull_meV_per_atom": 4, "magnetic_order": "none"}, "notes_on_the_results": {"notes": ["HSE06 puts the valence top at zone-boundary point k = (0, 0, 0.5), so the holes' masses may differ from these."]}, "run_times": {"this_property": ["r²SCAN single point with band energies, 2 runs (10 atoms, 72 k-points): 4 s (bands at 53 k-points) and 5 s (bands at 74 k-points) on 4 vCPUs (AMD EPYC).", "r²SCAN single point with band energies, 4 runs (10 atoms, 72 k-points): from 4 s (bands at 273 k-points) to 4 s (bands at 320 k-points) on 16 vCPUs (AMD EPYC), summing to 16 s.", "BoltzTraP2, band interpolation and Boltzmann transport (10 atoms, 4 bands, 620 irreducible k-points): 26 s on 4 vCPUs (AMD EPYC).", "Together these used 6.6 vCPU-minutes."]}}